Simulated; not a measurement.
{"formula": "Sc2Ti2O5S2", "space_group": "I4/mmm", "property": "spin–orbit splittings at the band edges", "method": {"name": "r²SCAN with spin–orbit coupling", "program": "dft", "known_error": "In our tests on 11 semiconductors with no atom heavier than tellurium, r²SCAN's split-off energies were typically 5% under the measured ones (in Carrier and Wei, arXiv:cond-mat/0403409), while its gaps are usually too narrow, and its spin splittings have had only one test against measurement (Sakano et al., arXiv:1205.3005)."}, "notes": ["The bands, and so the gap, were made self-consistent with spin–orbit coupling, with no atom moved.", "The crystal has an inversion, which with time reversal keeps every level twofold, so no band's spins are split."], "structure": {"cell": {"a": 3.661, "c": 22.464}, "sites": [["Sc", "4e", 0, 0, 0.3312], ["Ti", "4e", 0, 0, 0.0803], ["O", "2a", 0, 0, 0], ["O", "8g", 0, 0.5, 0.1046], ["S", "4e", 0, 0, 0.2088]], "relaxed_in": "r²SCAN", "starting_structure": "a calculated one from the Alexandria database"}, "values": {"r²SCAN_gap_without_the_coupling_eV": 0.85, "r²SCAN_gap_with_the_coupling_eV": 0.81, "valence_top_at": "Γ", "conduction_bottom_at": "Γ", "valence_spin_splitting_meV": 0, "valence_spin_splitting_coefficient_α_eV_Å": 0, "conduction_spin_splitting_meV": 0, "conduction_spin_splitting_coefficient_α_eV_Å": 0}, "ground_state": {"method": "r²SCAN", "program": "dft", "energy_above_hull_meV_per_atom": 64, "magnetic_order": "none"}, "notes_on_the_results": {"notes": ["Without the coupling, neither edge is a threefold level that lies clear of the other bands, so no split-off energy is given.", "The remaining notes are on the crystal's structure and ground state.", "At its size, the gap in r²SCAN is typically 20 to 40% too narrow, by our tests, and can be under half the real one."]}, "run_times": {"this_property": ["r²SCAN+SOC single point with band energies (11 atoms, 128 k-points, with a search for the band edges over many further k-points): 13 s on 16 vCPUs (AMD EPYC)."]}}